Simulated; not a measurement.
{"fragment": "SiCl2SiCl3", "formula": "Si2Cl5", "face": "ZrSi₂(021)", "about": "Part of a network of reactions for the thermal atomic layer deposition of ZrSi2 on itself. The slab was cut from the crystal at rev-vdW-DF2's lattice (a = 3.698, b = 14.789, c = 3.674 Å), and is 8.9 Å thick, with its lowest 56% of atoms held and Si outermost. In rev-vdW-DF2 it had the lowest surface energy, by only 2.8%, of 36 endings of 9 low-index faces that aren't polar, each in its smallest cell, at chemical potentials midway between those of the film's equilibria with its two neighbouring solids. In rev-vdW-DF2's tests of this slab with Cl, CO and an adatom, a finer k-mesh than the energies' moved an energy of adsorption by up to 0.02 eV (1.3%), a wider cell (where the site was the same) by 0.03 eV (2.3%), and more held layers by 0.10 eV (7.1%), where the percentages are of those energies' mean size. By rev-vdW-DF2's static energies this ending would take up more Si even at the film's Si-poor limit, so a lone fragment here binds to a face that would probably be partly covered.", "method": "Plane-wave PAW DFT. rev-vdW-DF2 made the structures and vibrations, from starts that learned potentials proposed, and r²SCAN+rVV10, optB88-vdW and RPBE are single points on those structures. optB88-vdW is close kin to rev-vdW-DF2, so their agreement shows little, and RPBE has no dispersion, so it binds large fragments too weakly. A star marks what is adsorbed. Each fragment is alone in its cell on a clean face, where a film that grows is crowded and rough. Energies are electronic, with no zero-point energy unless they say so. The slab is Zr18Si36, with its lowest 30 atoms held, in a cell of 0.92 nm² by 27.5 Å, with a dipole correction. Its k-mesh is 2×2 shifted for structures and 3×3 for energies, which are extrapolated from a Gaussian smearing of 0.2 eV. Each energy had a search for lower electronic states. rev-vdW-DF2's also tested for a magnet, and the other methods have spin only where it found one. Free molecules and solids were relaxed in rev-vdW-DF2 too, in cells and meshes of their own, and each method has one cutoff for them and the slab. Atoms count as bonded within 1.22 times the sum of their covalent radii plus 0.1 Å, and hollows of different stacking aren't told apart. Wavenumbers are with the slab held still, so by the reduced mass the stretch of a bond to one of its atoms is too low, by up to about half where that atom is much the lighter.", "search": "The learned potential PET-MAD relaxed 112 starts, which were made by docking it at random sites. It then tried 96 changes to the lowest. Another learned potential relaxed 144 more starts. DFT relaxed 5 of the proposed structures.", "known_errors": ["Against 9 binding energies of H, O and small molecules on Ru, Rh and Ir, derived from measurements, the mean absolute error was 0.33 eV (29% of the mean size) in rev-vdW-DF2, 0.49 (43%) in r²SCAN+rVV10, 0.33 (29%) in optB88-vdW and 0.29 (25%) in RPBE. In rev-vdW-DF2, all of them were too strong. RPBE's error is mostly that of NH₃ and two alkanes, which it binds too weakly or not at all. In rev-vdW-DF2, 7 differences between them of over 0.2 eV (0.61 on average) were 25% off, and 100% had the right sign. So rev-vdW-DF2 missed our pass mark (0.2 eV and 25%, with differences under 50% off and 85% right in sign). Trends between faces are barely tested. No measured case had a halogen, a precursor or a large ligand, or was on Mo or a compound.", "A random 75 early fragments were searched again, about three times as hard and from another seed. In rev-vdW-DF2 that found a state over 0.1 eV lower (3% of a mean formation energy) in 6 of them, by at most 0.8 eV. The larger ones among them had had about 50 to 65 starts on PET-MAD, where later ones have 112."], "first_starts_that_became_something_else_on_PET-MAD": {"SiCl3SiCl* + Cl*": 10, "SiCl2SiCl2* + Cl*": 5, "Si2Cl6*": 2, "SiCl3* + SiCl* + Cl*": 1, "others": 1}, "formation_energy_eV": {"reaction": "5 HCl(g) + 2 SiH4(g) → SiCl2SiCl3* + 6.5 H2(g)", "rev-vdW-DF2": -5.29, "r²SCAN+rVV10": -5.42, "optB88-vdW": -5.47, "RPBE": -3.28, "range": "2.19 eV, 45% of their mean size (0.18 eV without RPBE)", "signs": "agree"}, "in_rev-vdW-DF2": {"bonded": "Cl to 1 Zr (×2); Si to 1 Si", "bonds_to_the_slab_Å": {"Cl1–Zr(s)": [2.92], "Si2–Si(s)": [2.32], "Cl5–Zr(s)": [2.97]}, "own_bonds_Å": {"Cl1–Si2": 2.15, "Si2–Cl3": 2.08, "Si2–Si4": 2.38, "Si4–Cl5": 2.12, "Si4–Cl6": 2.06, "Si4–Cl7": 2.06}, "bader_charge_e": -0.56, "bader_charges_e": {"Cl1": -0.74, "Si2": 1.13, "Cl3": -0.72, "Si4": 1.97, "Cl5": -0.75, "Cl6": -0.73, "Cl7": -0.71}, "work_function_eV": {"clean": 4.95, "with_it": 5.04}, "d_band_centre_of_the_bonded_atoms_when_clean_eV": 1.31, "largest_move_of_a_slab_atom_Å": 0.25, "wavenumbers_cm-1": "31 33 47 54 67 81 91 98 109 120 143 161 184 192 250 360 412 490 502 530 550", "poses_and_their_eV_above_it_on_the_structures_mesh": [["Cl to 1 Zr (×2); Si to 1 Si", 0.0], ["Si to 1 Si", 0.16]], "structure_Å": "Cl1 0.00 0.00 1.87; Si2 1.09 -1.83 1.60; Cl3 2.67 -1.81 2.95; Si4 -0.40 -3.32 2.72; Cl5 -2.38 -3.42 1.99; Cl6 0.32 -5.23 2.98; Cl7 -0.65 -2.52 4.60; Zr(s) -0.48 -0.03 -1.01; Si(s) 1.82 -1.68 -0.59; Zr(s) -2.52 -3.13 -0.96"}, "run_times": ["a search for a fragment's poses with the learned potential PET-MAD (61 atoms): 355 s on 16 vCPUs (Intel Xeon).", "relaxations with a learned potential, and not DFT (61 atoms): 15 s on one shared H100.", "rev-vdW-DF2 relaxation of a slab, 6 runs (54 to 61 atoms): 18 to 162 s each on 16 vCPUs (AMD EPYC, Intel Xeon).", "rev-vdW-DF2 single point on a slab, with a search for lower electronic states, 3 runs (54 to 61 atoms): 10 to 330 s each on 16 vCPUs (AMD EPYC, Intel Xeon).", "r²SCAN+rVV10 single point on a slab, with a search for lower electronic states, 2 runs (54 to 61 atoms): 79 to 227 s each on 16 vCPUs (AMD EPYC, Intel Xeon).", "optB88-vdW single point on a slab, with a search for lower electronic states, 2 runs (54 to 61 atoms): 54 to 75 s each on 16 vCPUs (Intel Xeon).", "RPBE single point on a slab, with a search for lower electronic states, 2 runs (54 to 61 atoms): 34 to 42 s each on 16 vCPUs (Intel Xeon).", "rev-vdW-DF2 force constants of an adsorbate by finite differences in the DFT code, 2 runs (61 atoms): 231 to 263 s each on 16 vCPUs (AMD EPYC, Intel Xeon)."]}